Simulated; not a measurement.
{"material": "amorphous SiO₂/largely crystalline HfO₂ with an oxide layer of 75% Eu and 25% Pr", "family": "dipole layers between amorphous silica and largely crystalline hafnia", "design": {"dopant": "Eu", "codopant": "Pr", "share": 25}, "added_cations_1e14_per_cm2": {"Eu": 5.44, "Pr": 1.81}, "method": "Learned potentials made this structure. NEP89 quenched the two films, and PET-MAD relaxed them, and then, with every mass set to 25 u, melted the middle of the stack at 5000 K, held it at 3200 K for 4.5 ps, cooled it to 1400 K in 9 ps and then to 100 K, and relaxed it. r²SCAN in VASP at 420 eV (PAW, Γ point, dipole correction) then relaxed it for up to 12 steps, towards 0.12 eV/Å. Atoms tagged 0 stayed where the potentials put them, and those tagged 2 moved as one body. A threshold shift is the vacuum step of a blank, which is the same stack with a layer of HfO₂, less this stack's. The learned potential is poor for open 4f shells, so it melted Y in place of Eu, and only the DFT relaxation tells the two apart. There Eu is trivalent, with its 4f electrons held in the core, so their levels are left out of the gap. The learned potential is poor for open 4f shells, so it melted La in place of Pr, and only the DFT relaxation tells the two apart. There Pr is trivalent, with its 4f electrons held in the core, so their levels are left out of the gap. Our DFT code has no PAW file of Eu, Gd or Yb with 4f in the core, so VASP calculated these cells. The undoped ones are our DFT code's.", "check_against_measurements": "This method missed its check: for six elements, differences between mean shifts were 0.32 V off, where 0.25 was allowed and predicting no change gives 0.44. That supports a large change's direction, and not its size. The other quantities are unchecked. No measured shift was compared for Eu. No measured shift was compared for Pr.", "limits": "There is no silicon channel, gate metal or fixed charge, and the layer was put at the interface by hand. The potentials have no explicit long-range electrostatics. PET-MAD's energies favour large dipoles more than r²SCAN's do, so it probably exaggerates differences between layers. The slab's free faces can set its gap. The melt's height is fixed by an assumed volume for each oxide, which the added thickness mostly repeats.", "note": "This is one small glass. Its step scatters from glass to glass by 0.6 to 1.2 V, depending on the layer, so only the mean of many is a prediction. A state's shares are of its weight inside VASP's PAW spheres, and another division would give other shares.", "caution": "Some of these results are doubtful; see the notes after them.", "zero_of_the_shifts": "The blank only adds HfO₂ to HfO₂, which should shift nothing, yet its vacuum step lies 0.26 ± 0.05 V from that of the stack with no layer, for an unknown cause. So the zero of these shifts is unsure by about that much, and those from the blank were mostly more negative than the measured ones.", "threshold_shift_of_all_cells_V": {"mean": -0.383, "standard_error": 0.066, "cells": 128, "mean_from_the_stack_with_no_layer": -0.118}, "r2SCAN": {"vacuum_step_hafnia_less_silica_eV": -0.574, "slab_gap_eV": 4.098, "highest_filled_state_shares": {"O": 0.87, "Si": 0.0, "Hf": 0.03, "Eu": 0.09, "Pr": 0.0}, "lowest_empty_state_shares": {"O": 0.15, "Si": 0.0, "Hf": 0.84, "Eu": 0.0, "Pr": 0.0}, "threshold_shift_V": -1.049, "largest_force_left_eV_per_angstrom": 0.338, "dopants": {"Eu": {"effective_coordination_number": 4.85, "oxygen_bond_angstrom": 2.287, "share_of_its_oxygens_on_Si": 0.52, "share_of_its_oxygens_on_Hf": 0.52}, "Pr": {"effective_coordination_number": 5.36, "oxygen_bond_angstrom": 2.42, "share_of_its_oxygens_on_Si": 0.33, "share_of_its_oxygens_on_Hf": 0.5}}, "Si_O_Si_bridges": 40, "oxygens_on_one_Si": 16, "O_O_bonds": 0}, "structure_from_the_learned_potentials": {"cell_angstrom": [10.5, 10.5, 29.0], "elements": "O Si O Si O O O Si Si Si Si O O O O O O O Si O O O O O O O O Si Si O O O Si Si Si Si O O O O O Si O Si Si O O Si O O O Si Si Si O O Si O O O O O O O O O O Si Si O O Si O O O O Hf O Hf O Hf O O O O O O O Hf O O O O Hf O Hf Hf Hf Hf Hf O O O O O O O O Hf Hf O O O O O O O O Hf Hf O O Hf O Hf O O Hf O Hf O Hf O O Hf O Hf O Hf Hf O Hf O O Eu O Eu Pr O Eu O O O Pr O O O Eu O Eu Eu O O O", "tags": "11100011011101111000110011011101001011001111000111100000000100000100000112211211111112122112122122112222121111211122211212222222211211212212112211111111111111111111", "positions_angstrom": [[2.765, 6.747, 12.589], [3.644, 2.163, 11.957], [5.659, 10.028, 11.563], [8.991, 2.382, 6.255], [5.299, 9.043, 7.154], [9.316, 6.219, 5.169], [2.873, 0.919, 12.657], [0.034, 1.168, 10.465], [4.609, 7.704, 7.737], [0.398, 4.44, 10.344], [6.333, 1.003, 11.809], [1.511, 0.396, 10.204], [9.418, 9.768, 7.517], [10.094, 0.173, 11.704], [6.917, 5.664, 9.583], [3.051, 3.513, 12.62], [4.272, 5.119, 9.559], [3.86, 3.095, 8.043], [1.38, 1.75, 6.614], [6.755, 5.609, 5.162], [0.178, 2.802, 10.83], [4.84, 7.592, 9.352], [10.026, 8.776, 5.168], [5.055, 3.831, 5.903], [7.201, 1.571, 10.492], [9.373, 1.047, 9.339], [8.08, 2.36, 7.609], [5.434, 6.18, 10.058], [1.137, 6.677, 12.59], [9.835, 3.695, 14.007], [10.437, 7.407, 7.367], [8.091, 2.373, 15.485], [5.292, 5.45, 5.835], [2.692, 6.386, 6.186], [2.724, 1.062, 9.308], [8.342, 5.941, 8.795], [7.023, 4.554, 14.416], [9.604, 5.159, 9.575], [0.071, 2.704, 6.528], [8.96, 0.892, 5.551], [1.764, 4.316, 9.465], [7.196, 8.787, 16.39], [0.649, 5.431, 11.611], [9.983, 9.016, 11.439], [9.948, 10.167, 6.019], [8.339, 5.241, 7.354], [8.464, 3.611, 5.336], [7.794, 1.335, 8.944], [8.635, 8.492, 12.086], [0.819, 8.228, 12.009], [7.022, 0.712, 13.292], [4.161, 2.634, 6.521], [5.199, 0.071, 7.669], [8.218, 5.172, 5.735], [0.951, 0.298, 6.016], [2.693, 2.35, 5.849], [10.4, 7.28, 5.736], [2.547, 5.174, 7.279], [3.906, 0.121, 8.648], [10.172, 8.745, 9.821], [8.208, 7.57, 8.636], [5.4, 6.366, 7.202], [3.919, 6.022, 5.152], [6.625, 0.3, 8.377], [1.715, 1.569, 8.178], [3.414, 2.085, 10.334], [4.995, 1.237, 6.543], [9.597, 8.398, 8.367], [3.162, 4.442, 8.607], [3.12, 7.67, 7.08], [1.366, 6.71, 5.335], [8.422, 3.84, 14.784], [7.085, 4.389, 18.229], [1.854, 9.733, 23.844], [1.855, 6.235, 23.848], [4.649, 8.778, 13.95], [0.994, 4.481, 19.463], [1.852, 2.733, 23.844], [4.357, 8.06, 15.862], [1.356, 5.53, 17.69], [3.272, 0.304, 19.788], [5.806, 6.024, 20.207], [0.439, 2.647, 20.29], [4.901, 1.897, 15.364], [6.951, 1.461, 17.511], [4.259, 4.485, 21.834], [8.139, 10.242, 19.691], [9.508, 4.491, 21.833], [3.004, 7.984, 23.42], [5.444, 9.749, 20.171], [8.395, 6.595, 19.847], [9.512, 7.983, 21.835], [5.763, 9.685, 16.407], [3.001, 0.984, 23.417], [6.78, 0.986, 22.031], [9.097, 8.41, 19.467], [0.418, 9.733, 22.314], [5.669, 6.235, 22.319], [1.814, 7.342, 18.502], [7.954, 4.751, 19.962], [9.505, 0.99, 21.832], [1.534, 4.485, 22.03], [9.545, 9.737, 23.782], [9.543, 2.738, 23.784], [0.734, 6.338, 20.159], [9.547, 6.235, 23.79], [1.887, 0.722, 18.465], [0.156, 9.76, 20.229], [4.828, 7.754, 19.556], [8.478, 2.909, 17.561], [6.784, 4.486, 22.028], [2.755, 3.496, 19.284], [9.828, 1.351, 17.714], [7.907, 8.445, 17.765], [4.255, 0.985, 21.834], [7.106, 6.235, 23.847], [4.296, 9.736, 23.792], [3.058, 8.852, 19.388], [6.56, 1.002, 15.479], [8.25, 0.986, 23.416], [4.626, 4.286, 17.474], [4.296, 6.232, 23.788], [8.255, 7.984, 23.418], [1.539, 7.984, 22.028], [3.001, 4.483, 23.418], [7.102, 2.737, 23.845], [6.786, 7.984, 22.03], [5.665, 2.736, 22.318], [7.105, 9.734, 23.845], [6.48, 1.049, 19.417], [4.538, 1.08, 18.601], [5.667, 9.734, 22.319], [5.654, 2.843, 20.226], [8.154, 2.365, 19.662], [0.416, 2.735, 22.315], [7.981, 9.754, 15.313], [8.253, 4.486, 23.418], [1.53, 0.984, 22.028], [9.824, 1.049, 19.728], [0.418, 6.236, 22.318], [3.393, 6.277, 19.42], [4.488, 4.443, 19.416], [4.261, 7.99, 21.837], [4.292, 2.734, 23.786], [6.969, 8.907, 13.353], [5.198, 7.38, 17.646], [0.802, 10.226, 16.901], [3.513, 9.114, 12.092], [9.607, 4.256, 18.786], [4.286, 5.298, 13.202], [5.259, 2.199, 12.103], [1.561, 0.99, 15.432], [0.092, 8.319, 18.084], [3.238, 2.423, 16.829], [8.9, 4.576, 16.219], [1.976, 3.754, 15.264], [2.52, 8.292, 16.708], [0.505, 5.214, 15.65], [0.536, 6.573, 14.052], [6.216, 5.471, 16.403], [1.266, 2.374, 13.826], [4.412, 6.171, 15.183], [6.755, 7.518, 15.444], [5.381, 6.389, 11.65]]}, "structure_after_r2SCAN": {"cell_angstrom": [10.5, 10.5, 29.0], "elements": "O Si O Si O O O Si Si Si Si O O O O O O O Si O O O O O O O O Si Si O O O Si Si Si Si O O O O O Si O Si Si O O Si O O O Si Si Si O O Si O O O O O O O O O O Si Si O O Si O O O O Hf O Hf O Hf O O O O O O O Hf O O O O Hf O Hf Hf Hf Hf Hf O O O O O O O O Hf Hf O O O O O O O O Hf Hf O O Hf O Hf O O Hf O Hf O Hf O O Hf O Hf O Hf Hf O Hf O O Eu O Eu Pr O Eu O O O Pr O O O Eu O Eu Eu O O O", "tags": "11100011011101111000110011011101001011001111000111100000000100000100000112211211111112122112122122112222121111211122211212222222211211212212112211111111111111111111", "positions_angstrom": [[2.881, 6.635, 12.358], [3.641, 2.046, 11.922], [5.634, 10.027, 11.275], [8.991, 2.382, 6.255], [5.299, 9.043, 7.154], [9.316, 6.219, 5.169], [2.927, 0.718, 12.46], [0.042, 1.125, 10.421], [4.609, 7.704, 7.737], [0.392, 4.407, 10.308], [6.305, 0.962, 11.656], [1.504, 0.354, 10.148], [9.418, 9.768, 7.517], [10.134, 0.127, 11.674], [6.899, 5.641, 9.516], [3.02, 3.357, 12.636], [4.265, 5.132, 9.588], [3.86, 3.095, 8.043], [1.38, 1.75, 6.614], [6.755, 5.609, 5.162], [0.19, 2.761, 10.778], [4.811, 7.601, 9.344], [10.026, 8.776, 5.168], [5.055, 3.831, 5.903], [7.204, 1.642, 10.425], [9.364, 1.005, 9.319], [8.08, 2.36, 7.609], [5.455, 6.203, 10.025], [1.271, 6.628, 12.476], [9.626, 3.667, 13.583], [10.437, 7.407, 7.367], [7.963, 2.328, 15.108], [5.292, 5.45, 5.835], [2.692, 6.386, 6.186], [2.723, 1.056, 9.303], [8.342, 5.941, 8.795], [6.795, 4.442, 13.925], [9.592, 5.138, 9.557], [0.071, 2.704, 6.528], [8.96, 0.892, 5.551], [1.754, 4.287, 9.426], [7.274, 8.661, 16.071], [0.67, 5.409, 11.543], [10.105, 8.968, 11.38], [9.948, 10.167, 6.019], [8.339, 5.241, 7.354], [8.464, 3.611, 5.336], [7.798, 1.336, 8.919], [8.77, 8.341, 11.931], [0.965, 8.21, 11.921], [7.01, 0.575, 13.086], [4.161, 2.634, 6.521], [5.199, 0.071, 7.669], [8.218, 5.172, 5.735], [0.951, 0.298, 6.016], [2.693, 2.35, 5.849], [10.4, 7.28, 5.736], [2.547, 5.174, 7.279], [3.906, 0.121, 8.648], [10.279, 8.737, 9.759], [8.208, 7.57, 8.636], [5.4, 6.366, 7.202], [3.919, 6.022, 5.152], [6.625, 0.3, 8.377], [1.715, 1.569, 8.178], [3.376, 2.12, 10.296], [4.995, 1.237, 6.543], [9.597, 8.398, 8.367], [3.162, 4.442, 8.607], [3.12, 7.67, 7.08], [1.366, 6.71, 5.335], [8.22, 3.779, 14.344], [7.131, 4.21, 17.935], [1.987, 9.599, 23.398], [1.988, 6.101, 23.403], [4.645, 8.729, 13.729], [1.095, 4.34, 19.066], [1.985, 2.598, 23.399], [4.368, 7.968, 15.585], [1.551, 5.43, 17.39], [3.336, 0.197, 19.382], [5.919, 5.902, 19.791], [0.512, 2.519, 19.856], [4.872, 1.716, 15.078], [7.032, 1.316, 17.16], [4.392, 4.351, 21.389], [8.254, 10.111, 19.256], [9.641, 4.356, 21.388], [3.138, 7.849, 22.974], [5.592, 9.606, 19.759], [8.526, 6.422, 19.481], [9.645, 7.848, 21.39], [5.828, 9.532, 16.116], [3.134, 0.849, 22.971], [6.913, 0.851, 21.586], [9.192, 8.249, 19.097], [0.552, 9.599, 21.869], [5.802, 6.1, 21.873], [1.924, 7.227, 18.204], [8.097, 4.587, 19.582], [9.638, 0.855, 21.386], [1.667, 4.351, 21.584], [9.678, 9.603, 23.337], [9.676, 2.603, 23.339], [0.835, 6.186, 19.778], [9.68, 6.1, 23.345], [1.961, 0.615, 18.06], [0.271, 9.629, 19.78], [4.931, 7.638, 19.198], [8.493, 2.781, 17.148], [6.917, 4.352, 21.583], [2.853, 3.364, 18.916], [9.873, 1.271, 17.284], [7.954, 8.215, 17.436], [4.388, 0.85, 21.389], [7.239, 6.1, 23.402], [4.429, 9.602, 23.347], [3.175, 8.748, 19.024], [6.537, 0.848, 15.185], [8.384, 0.851, 22.971], [4.67, 4.13, 17.106], [4.429, 6.098, 23.342], [8.388, 7.85, 22.973], [1.672, 7.85, 21.583], [3.134, 4.348, 22.973], [7.236, 2.602, 23.4], [6.919, 7.849, 21.585], [5.798, 2.602, 21.873], [7.238, 9.599, 23.4], [6.574, 0.906, 19.042], [4.621, 0.959, 18.233], [5.8, 9.599, 21.874], [5.756, 2.701, 19.82], [8.269, 2.245, 19.255], [0.549, 2.601, 21.87], [8.08, 9.663, 15.059], [8.386, 4.351, 22.972], [1.663, 0.85, 21.582], [9.909, 0.921, 19.284], [0.551, 6.102, 21.873], [3.51, 6.164, 19.078], [4.593, 4.311, 19.037], [4.394, 7.856, 21.392], [4.426, 2.6, 23.341], [6.959, 8.699, 13.061], [5.275, 7.252, 17.296], [0.801, 10.025, 16.487], [3.552, 8.988, 11.842], [9.736, 4.142, 18.248], [4.528, 5.095, 13.026], [5.258, 2.171, 12.011], [1.611, 0.834, 15.07], [0.136, 8.037, 17.716], [3.193, 2.306, 16.519], [8.6, 4.565, 15.79], [1.611, 3.568, 15.221], [2.571, 8.214, 16.417], [0.304, 5.223, 15.562], [0.664, 6.551, 13.936], [6.291, 5.399, 16.15], [1.079, 2.305, 13.573], [4.426, 6.097, 14.923], [6.847, 7.422, 15.069], [5.547, 6.525, 11.592]]}, "notes_on_the_results": {"known_limit": "Where our DFT code holds a lanthanide's 4f shell in the core, it uses pslibrary's PAW files with an added f projector. That projector was set by agreement with VASP, so a repeat in VASP isn't wholly independent. "}, "run_times": ["melt and quench of 2 cells with the learned potential PET-MAD, 64 runs (164 atoms): 2,054 to 5,279 s each on 4 vCPUs (AMD EPYC, Intel Xeon).", "r²SCAN relaxation in VASP, 128 runs (164 atoms): 1,186 to 5,922 s each on 16 vCPUs (AMD EPYC, Intel Xeon).", "HSE06 single point in VASP, 4 runs (164 atoms): 1,214 to 2,394 s each on 16 vCPUs (AMD EPYC)."]}